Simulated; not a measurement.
{"formula": "VBr3", "space_group": "P-1", "property": "electric field gradients and quadrupole couplings", "method": {"name": "r²SCAN+U+rVV10 (U = 1 eV on V)", "program": "dft", "known_error": "In our tests on 74 crystals, none a known magnet or with a U, 83 quadrupole couplings lay typically 10% from the measured ones, but small ones can be far off, and in four salts with nearly degenerate d orbitals Fe's Mössbauer splittings were mostly 1.6 to 3 times too large."}, "notes": ["The gradients are for atoms at rest. Vzz is the tensor's principal value of largest size. A coupling is the size of eQVzz/h, for the isotope's tabulated quadrupole moment Q (Stone, IAEA, INDC(NDS)-0833, 2021). A site's number counts its element's sites in the structure's order.", "The gradients are those of the magnetic state, whose order, uneven filling of the orbitals or slight distortion can give a site a gradient or an asymmetry that the structure's symmetry forbids. Where it makes a site's atoms differ, the largest is given. An NQR line leaves out the hyperfine field of that order, which would split it.", "The remaining notes are on the crystal's structure and ground state.", "In our tests on five chlorides and bromides, the gap in r²SCAN with a U was up to 1.5 eV too narrow.", "r²SCAN+U+rVV10 can choose the wrong magnetic order, or give one to a crystal that really has none.", "With a U, an order of the d orbitals can distort a crystal far more than it really does."], "caution": "The crystal's structure or ground state is in some doubt; see the notes after the results.", "structure": {"cell": {"a": 6.395, "b": 6.395, "c": 7.148, "alpha": 90.1, "beta": 116.46, "gamma": 118.97}, "sites": [["V", "2i", 0.1714, 0.3291, 0.0008], ["Br", "2i", 0.0097, 0.4313, 0.2367], ["Br", "2i", 0.3057, 0.08, 0.2385], ["Br", "2i", 0.3384, 0.2735, 0.7612]], "relaxed_in": "r²SCAN+U+rVV10 (U = 1 eV on V)", "starting_structure": "a calculated one from the Materials Cloud three-dimensional crystals database, as copied in the data set Massive Atomic Diversity"}, "values": {"sites": {"V": {"Vzz_1e21_V_per_m2": -8.23, "asymmetry": 0.05, "isotope": "51V", "quadrupole_coupling_size_MHz": 10.3, "highest_NQR_line_MHz": 2.22}, "Br1": {"Vzz_1e21_V_per_m2": -25.9, "asymmetry": 0.15, "Vzz_axis": "at 89° to its shortest bond (to V)", "isotope": "79Br", "quadrupole_coupling_size_MHz": 194, "highest_NQR_line_MHz": 97.2}, "Br2": {"Vzz_1e21_V_per_m2": -16.4, "asymmetry": 0.56, "Vzz_axis": "at 88° to its shortest bond (to V)", "isotope": "79Br", "quadrupole_coupling_size_MHz": 123, "highest_NQR_line_MHz": 64.4}, "Br3": {"Vzz_1e21_V_per_m2": -16.6, "asymmetry": 0.55, "Vzz_axis": "at 88° to its shortest bond (to V)", "isotope": "79Br", "quadrupole_coupling_size_MHz": 124, "highest_NQR_line_MHz": 64.8}}}, "ground_state": {"method": "r²SCAN+U+rVV10", "program": "dft", "energy_above_hull_meV_per_atom": 0, "magnetic_order": "ferromagnetic", "kind_of_order_is_decided_in_this_method": false}, "notes_on_the_results": {"notes": ["By Löwdin's projections, Br1's p orbital along the axis of Vzz holds 1.94 electrons, and the two across it 1.72 each on average; Br2's p orbital along the axis of Vzz holds 1.88 electrons, and the two across it 1.74 each on average; Br3's p orbital along the axis of Vzz holds 1.88 electrons, and the two across it 1.74 each on average. These counts move charge from anions to cations, so they compare only between sites with like neighbours, and to about 0.03 electron. In our tests such counts followed large changes of a gradient, but not always those of about 10%.", "The remaining notes are on the crystal's structure and ground state.", "The crystal's relaxation began in space group R-3 with 8 atoms in the primitive cell, and didn't keep that symmetry.", "Only estimates put some other structures of this formula higher, so one may still be lower. They rest partly on a stored DFT result in the DFT code's r²SCAN+U, shifted by a fit to the scale of the DFT code's r²SCAN+U+rVV10, and partly on structures that a learned potential relaxed, and DFT didn't.", "The magnetic order is undecided, since the lowest states are too close to rank with confidence.", "The gap depends on the order: in r²SCAN+U+rVV10 and on the same k-points, another state, with opposed spins and no net moment, has a gap that is 0.31 eV wider.", "The electrons with a U may settle in several states, and this is the lowest that a search found in this cell."]}, "run_times": {"this_property": ["r²SCAN+U+rVV10 single point with electric field gradients (8 atoms, 180 k-points, spin-polarised): 20 s on 16 vCPUs (AMD EPYC).", "r²SCAN+U+rVV10 single point (8 atoms, 180 k-points, spin-polarised): 24 s on 16 vCPUs (AMD EPYC).", "Together these used 12 vCPU-minutes."]}}